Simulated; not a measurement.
{"material": "amorphous SiO₂/largely crystalline HfO₂ with an oxide layer of 50% La and 50% Zr, at 3.6×10¹⁴ cations/cm²", "family": "thinner and thicker dipole layers between amorphous silica and largely crystalline hafnia", "design": {"dopant": "La", "codopant": "Zr", "share": 50, "cations": 4}, "added_cations_1e14_per_cm2": {"La": 1.81, "Zr": 1.81}, "method": "Learned potentials made this structure. NEP89 quenched the two films, and PET-MAD relaxed them, and then, with every mass set to 25 u, melted the middle of the stack at 5000 K, held it at 3200 K for 4.5 ps, cooled it to 1400 K in 9 ps and then to 100 K, and relaxed it. r²SCAN at 500 eV (PAW, Γ point, dipole correction) then relaxed it for up to 12 steps, towards 0.12 eV/Å. Atoms tagged 0 stayed where the potentials put them, and those tagged 2 moved as one body. The undoped stacks' and crystalline oxides' values were calculated beforehand in the DFT code, with the same PAW files. A threshold shift is the vacuum step of a blank, which is the same stack with a layer of HfO₂, less this stack's. The blank's layer has as many cations as this one. What HSE06 adds to the blank is taken from a blank with eight. No cell was tested for whether bonds still join the silica to the hafnia.", "check_against_measurements": "At this dose the method failed its check. With La, Al and Y, mean shifts from the blank were 0.165 V off, where predicting no shift gives 0.166, though the three came out in the measured order. From the stack with no layer, which wasn't the check's zero, they were 0.05 V off. The measured values were interpolated or scaled from other doses, and the other elements and quantities are unchecked at this one. Measured with La alone, in other stacks: −55 mV for each 10¹⁴/cm² (Suarez-Segovia et al., IEEE Electron Device Letters), and −0.35 V from a cap of unknown dose (Sato et al., VLSI Symposium 2008). No measured shift was compared for Zr.", "limits": "There is no silicon channel, gate metal or fixed charge, and the layer was put at the interface by hand. The potentials have no explicit long-range electrostatics. PET-MAD's energies favour large dipoles more than r²SCAN's do, so it probably exaggerates differences between layers. The slab's free faces can set its gap. The melt's height is fixed by an assumed volume for each oxide, which the added thickness mostly repeats.", "note": "This is one small glass. Its step scatters from glass to glass by 0.6 to 1.2 V, depending on the layer, so only the mean of many is a prediction. A state's shares are as the DFT code divides it among the atoms, and another division would give other shares.", "zero_of_the_shifts": "The blank only adds HfO₂ to HfO₂, which should shift nothing, yet its vacuum step lies 0.21 ± 0.05 V from that of the stack with no layer, for an unknown cause. So the zero of these shifts is unsure by about that much, and those from the blank were mostly more negative than the measured ones.", "threshold_shift_of_all_cells_V": {"mean": -0.257, "standard_error": 0.071, "cells": 127, "mean_from_the_stack_with_no_layer": -0.046}, "r2SCAN": {"vacuum_step_hafnia_less_silica_eV": -1.073, "slab_gap_eV": 4.445, "highest_filled_state_shares": {"Si": 0.0, "O": 0.95, "Hf": 0.04, "La": 0.0, "Zr": 0.0}, "lowest_empty_state_shares": {"Si": 0.0, "O": 0.38, "Hf": 0.59, "La": 0.02, "Zr": 0.01}, "threshold_shift_V": -0.367, "largest_force_left_eV_per_angstrom": 0.064, "dopants": {"La": {"effective_coordination_number": 4.65, "oxygen_bond_angstrom": 2.38, "share_of_its_oxygens_on_Si": 0.4, "share_of_its_oxygens_on_Hf": 0.8}, "Zr": {"effective_coordination_number": 5.31, "oxygen_bond_angstrom": 2.082, "share_of_its_oxygens_on_Si": 0.09, "share_of_its_oxygens_on_Hf": 0.91}}, "Si_O_Si_bridges": 42, "oxygens_on_one_Si": 12, "O_O_bonds": 0}, "structure_from_the_learned_potentials": {"cell_angstrom": [10.5, 10.5, 28.0], "elements": "Si Si Si O O Si O Si O O O O O Si O Si O Si O O O Si O O Si O O O O O Si Si Si O Si Si O Si O O O O Si O Si O O O O O Si Si O O O Si Si O O O Si O O Si O O O O O O O O O O Hf O Hf Hf Hf O O Hf O O O O O O Hf Hf O Hf Hf O O Hf Hf O O Hf Hf Hf O O O Hf O Hf O Hf Hf O O O O O Hf O O Hf O O O O O O O O O O Hf O O O O O Hf O O Hf O O O Hf O O O La La O Zr Zr O O O", "tags": "01111111100001010101110111110010001100111110011111000000000100001001011121112222112112211221212212122121211122121112112211112121121122212122222111111111111", "positions_angstrom": [[6.223, 4.49, 6.581], [6.246, 4.249, 9.697], [8.583, 2.572, 10.487], [3.24, 10.27, 13.099], [9.283, 7.708, 13.394], [2.004, 4.716, 10.592], [0.982, 5.011, 9.359], [6.623, 6.09, 15.596], [1.388, 4.724, 12.105], [4.187, 0.811, 5.93], [7.568, 8.087, 6.032], [6.368, 3.982, 8.109], [7.666, 4.291, 5.833], [3.66, 7.162, 11.187], [9.73, 7.758, 7.513], [1.634, 10.434, 13.189], [4.166, 2.169, 8.124], [7.64, 0.415, 12.078], [9.373, 4.705, 7.767], [6.867, 0.005, 10.729], [1.155, 9.501, 14.492], [8.665, 8.274, 14.818], [4.89, 8.663, 6.385], [7.338, 7.311, 14.878], [8.942, 8.222, 11.871], [6.19, 5.801, 9.965], [7.64, 7.688, 11.034], [4.247, 1.05, 10.439], [3.679, 10.112, 8.224], [10.27, 10.38, 7.241], [7.49, 0.177, 9.24], [9.988, 9.17, 8.255], [6.169, 7.696, 6.841], [6.127, 0.39, 8.406], [6.378, 7.376, 10.02], [3.88, 2.554, 10.994], [9.416, 6.224, 5.484], [9.2, 7.764, 5.978], [9.992, 3.233, 10.181], [2.515, 3.168, 10.402], [5.032, 5.944, 15.374], [10.225, 7.992, 10.91], [1.077, 8.863, 10.551], [8.571, 9.499, 8.932], [10.389, 3.931, 8.78], [4.991, 7.916, 10.63], [8.324, 1.558, 9.253], [7.556, 3.775, 10.492], [2.441, 8.11, 10.757], [6.576, 0.725, 13.23], [9.216, 4.729, 6.137], [3.746, 9.859, 6.604], [6.428, 7.874, 8.464], [5.076, 3.48, 5.975], [2.205, 9.547, 6.063], [0.645, 10.102, 5.908], [0.906, 2.618, 6.238], [0.977, 9.071, 8.875], [0.717, 1.18, 5.436], [5.079, 3.49, 10.481], [3.995, 2.358, 6.504], [5.842, 6.102, 6.543], [2.51, 2.918, 6.112], [4.596, 0.791, 8.887], [1.23, 1.48, 13.507], [0.59, 2.769, 7.858], [10.373, 3.712, 5.561], [1.038, 10.053, 11.678], [10.183, 8.895, 5.212], [3.275, 5.727, 10.49], [3.724, 2.476, 12.61], [3.777, 7.003, 12.761], [9.723, 4.578, 20.965], [8.122, 9.788, 15.084], [7.924, 4.543, 17.671], [0.882, 8.352, 18.227], [0.974, 0.443, 21.258], [6.223, 8.351, 22.355], [2.719, 3.104, 22.358], [6.223, 9.825, 20.966], [9.132, 2.988, 16.888], [9.682, 1.828, 18.596], [6.222, 1.852, 20.773], [0.894, 0.718, 19.224], [0.811, 3.108, 18.486], [4.471, 1.808, 22.73], [0.973, 1.813, 22.731], [4.475, 0.965, 18.805], [6.406, 1.939, 18.647], [9.723, 3.106, 22.358], [2.724, 9.828, 20.972], [0.925, 9.547, 16.559], [6.22, 3.103, 22.357], [2.875, 8.411, 16.63], [0.973, 7.061, 22.731], [9.726, 8.355, 22.36], [8.0, 9.823, 17.199], [2.723, 1.855, 20.772], [8.735, 9.784, 12.265], [4.472, 0.441, 21.257], [4.47, 5.689, 21.251], [4.672, 0.942, 13.811], [6.226, 7.101, 20.768], [4.237, 8.518, 18.854], [7.969, 1.808, 22.729], [1.769, 3.416, 13.556], [5.966, 3.592, 17.593], [2.465, 1.833, 18.599], [7.974, 7.058, 22.724], [0.972, 5.694, 21.255], [4.205, 9.856, 17.253], [0.969, 4.255, 22.784], [6.971, 1.105, 16.872], [8.019, 5.865, 19.218], [8.028, 3.105, 19.114], [4.471, 4.249, 22.779], [0.921, 4.456, 16.976], [2.993, 3.21, 17.171], [9.729, 1.857, 20.774], [2.724, 8.353, 22.358], [4.632, 10.441, 15.445], [4.485, 6.047, 19.048], [1.039, 5.929, 19.154], [7.981, 0.542, 19.085], [7.971, 4.25, 22.78], [2.354, 5.857, 16.872], [9.725, 9.828, 20.971], [8.153, 8.361, 18.622], [9.879, 0.31, 17.108], [6.222, 4.575, 20.966], [2.715, 7.08, 18.528], [9.723, 5.571, 17.246], [4.474, 7.056, 22.724], [2.722, 7.104, 20.771], [9.733, 7.107, 20.772], [5.35, 2.571, 14.931], [7.972, 5.69, 21.253], [9.647, 8.189, 16.161], [2.72, 4.577, 20.969], [7.972, 0.439, 21.258], [4.475, 9.498, 22.782], [7.971, 9.5, 22.783], [0.975, 9.503, 22.788], [6.07, 7.473, 18.725], [2.363, 0.425, 17.137], [3.165, 4.384, 14.555], [0.619, 3.94, 15.086], [7.828, 2.238, 15.097], [2.895, 6.898, 14.705], [8.494, 1.815, 11.925], [9.779, 7.112, 18.613], [4.483, 3.959, 16.035], [7.354, 4.63, 15.484], [6.738, 6.304, 17.204], [6.108, 9.029, 17.314]]}, "structure_after_r2SCAN": {"cell_angstrom": [10.5, 10.5, 28.0], "elements": "Si Si Si O O Si O Si O O O O O Si O Si O Si O O O Si O O Si O O O O O Si Si Si O Si Si O Si O O O O Si O Si O O O O O Si Si O O O Si Si O O O Si O O Si O O O O O O O O O O Hf O Hf Hf Hf O O Hf O O O O O O Hf Hf O Hf Hf O O Hf Hf O O Hf Hf Hf O O O Hf O Hf O Hf Hf O O O O O Hf O O Hf O O O O O O O O O O Hf O O O O O Hf O O Hf O O O Hf O O O La La O Zr Zr O O O", "tags": "01111111100001010101110111110010001100111110011111000000000100001001011121112222112112211221212212122121211122121112112211112121121122212122222111111111111", "positions_angstrom": [[6.223, 4.49, 6.581], [6.229, 4.233, 9.705], [8.561, 2.567, 10.484], [3.101, 10.15, 12.985], [9.273, 7.504, 13.225], [2.023, 4.711, 10.564], [0.973, 5.007, 9.356], [6.57, 5.764, 15.388], [1.428, 4.733, 12.088], [4.187, 0.811, 5.93], [7.568, 8.087, 6.032], [6.368, 3.982, 8.109], [7.666, 4.291, 5.833], [3.653, 7.129, 11.156], [9.73, 7.758, 7.513], [1.505, 10.306, 13.12], [4.166, 2.169, 8.124], [7.618, 0.309, 12.023], [9.373, 4.705, 7.767], [6.842, -0.074, 10.684], [1.024, 9.31, 14.357], [8.62, 7.944, 14.666], [4.89, 8.663, 6.385], [7.324, 6.944, 14.646], [8.9, 8.131, 11.771], [6.074, 5.781, 9.968], [7.561, 7.636, 10.995], [4.234, 1.008, 10.432], [3.679, 10.112, 8.224], [10.27, 10.38, 7.241], [7.484, 0.164, 9.219], [9.988, 9.17, 8.255], [6.169, 7.696, 6.841], [6.127, 0.39, 8.406], [6.302, 7.354, 9.994], [3.866, 2.505, 10.985], [9.416, 6.224, 5.484], [9.2, 7.764, 5.978], [9.987, 3.201, 10.175], [2.53, 3.163, 10.363], [4.976, 5.66, 15.216], [10.15, 7.915, 10.77], [1.022, 8.79, 10.522], [8.571, 9.499, 8.932], [10.389, 3.931, 8.78], [4.908, 7.951, 10.532], [8.283, 1.563, 9.25], [7.577, 3.814, 10.479], [2.332, 7.997, 10.879], [6.528, 0.558, 13.165], [9.216, 4.729, 6.137], [3.746, 9.859, 6.604], [6.428, 7.874, 8.464], [5.076, 3.48, 5.975], [2.205, 9.547, 6.063], [0.645, 10.102, 5.908], [0.906, 2.618, 6.238], [0.977, 9.071, 8.875], [0.717, 1.18, 5.436], [5.115, 3.407, 10.513], [3.995, 2.358, 6.504], [5.842, 6.102, 6.543], [2.51, 2.918, 6.112], [4.596, 0.791, 8.887], [1.095, 1.34, 13.474], [0.59, 2.769, 7.858], [10.373, 3.712, 5.561], [0.907, 10.001, 11.6], [10.183, 8.895, 5.212], [3.288, 5.711, 10.414], [3.63, 2.334, 12.569], [3.917, 6.903, 12.701], [9.648, 4.161, 20.75], [8.035, 9.429, 14.949], [7.872, 4.188, 17.472], [0.822, 7.97, 18.071], [0.9, 0.026, 21.043], [6.148, 7.934, 22.14], [2.644, 2.688, 22.142], [6.148, 9.408, 20.75], [9.076, 2.622, 16.691], [9.602, 1.45, 18.392], [6.148, 1.436, 20.557], [0.821, 0.306, 19.003], [0.72, 2.715, 18.333], [4.396, 1.391, 22.515], [0.898, 1.396, 22.515], [4.399, 0.583, 18.592], [6.315, 1.602, 18.456], [9.648, 2.69, 22.142], [2.65, 9.411, 20.756], [0.839, 9.219, 16.412], [6.145, 2.687, 22.142], [2.777, 8.061, 16.434], [0.898, 6.644, 22.516], [9.651, 7.939, 22.144], [7.87, 9.483, 17.029], [2.648, 1.438, 20.557], [8.726, 9.69, 12.212], [4.398, 0.024, 21.042], [4.396, 5.273, 21.035], [4.592, 0.713, 13.718], [6.151, 6.685, 20.553], [4.17, 8.151, 18.661], [7.894, 1.392, 22.513], [1.687, 3.259, 13.447], [5.899, 3.272, 17.421], [2.38, 1.443, 18.408], [7.899, 6.641, 22.509], [0.897, 5.278, 21.039], [4.137, 9.489, 17.043], [0.894, 3.838, 22.568], [6.847, 0.75, 16.707], [7.941, 5.496, 19.015], [7.957, 2.741, 18.906], [4.397, 3.832, 22.563], [0.915, 4.172, 16.942], [2.878, 2.884, 17.049], [9.654, 1.44, 20.558], [2.649, 7.937, 22.142], [4.612, 10.061, 15.245], [4.433, 5.656, 18.827], [0.989, 5.499, 18.892], [7.883, 0.175, 18.889], [7.896, 3.834, 22.564], [2.455, 5.47, 16.714], [9.65, 9.411, 20.755], [8.075, 8.004, 18.432], [9.774, -0.067, 16.939], [6.147, 4.158, 20.75], [2.662, 6.741, 18.33], [9.652, 5.227, 17.069], [4.4, 6.639, 22.509], [2.647, 6.688, 20.555], [9.659, 6.69, 20.556], [5.166, 2.28, 14.895], [7.897, 5.273, 21.038], [9.62, 7.807, 15.981], [2.645, 4.16, 20.753], [7.898, 0.023, 21.042], [4.4, 9.081, 22.567], [7.897, 9.083, 22.568], [0.9, 9.086, 22.572], [6.002, 7.087, 18.521], [2.303, 0.082, 16.917], [3.135, 4.126, 14.416], [0.622, 3.838, 14.992], [7.698, 1.969, 14.947], [2.787, 6.554, 14.498], [8.421, 1.752, 11.898], [9.688, 6.766, 18.407], [4.353, 3.736, 15.978], [7.296, 4.302, 15.275], [6.721, 5.964, 16.993], [6.02, 8.624, 17.105]]}, "run_times": ["melt and quench of 2 cells with the learned potential PET-MAD, 64 runs (155 atoms): 3,767 to 5,596 s each on 4 vCPUs (AMD EPYC, Intel Xeon).", "r²SCAN relaxation, 128 runs (155 atoms): 109 to 782 s each on 16 vCPUs (AMD EPYC, Intel Xeon).", "HSE06 single point, 3 runs (155 atoms): 532 to 714 s each on 16 vCPUs (AMD EPYC, Intel Xeon)."]}